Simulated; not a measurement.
{"formula": "AuScSnS3", "space_group": "Cmcm", "property": "orbital make-up of the electronic states", "method": {"name": "r²SCAN, with Löwdin's projections of the states", "program": "our DFT code", "known_error": "In our tests on 61 crystals, our DFT code and VASP agreed within 0.05 eV on a centre and 1 point on a share nine times in ten, but another choice of orbitals often changes a share by 10 to 60% of itself, and typically moves a centre by 0.1 eV, or by 0.3 for an early metal's d and 0.7 for a metal's p."}, "notes": ["Our DFT code projects the states on free atoms' orbitals, made orthogonal by Löwdin's method, and our own script averages over energy, so counts and shares are approximate.", "A shell's centre is the mean energy of the middle 80% of its filled states, over all its element's atoms, and its marks are the means around their 10% and 90% points. Its count includes its share of the bonds, so a formally empty shell has one too.", "Energies are from the valence-band top, and states are counted down to −12 eV, or −17 for Sc 3d, Sn 5s, Sn 5p and S 3p. A shell may have gaps between its marks, so its centre is a mean and needn't be a level. Weight in a distant band can pull a mark far out, and the centre too.", "The shares of the highest filled and the lowest empty state are means over any states that are degenerate with them. Those within 0.3 eV can differ, since a flatter band nearby can outweigh that state.", "The rest of the states lies in shells that aren't named, such as most elements' outer s, or in no orbital, as between the atoms. Most metals' empty p shells aren't projected on, so their neighbours' counts and shares take in part of that weight.", "The d shell of Sc is wide enough to take in part of the neighbours' states, so its weight in the filled states can be too high.", "These states are calculated without spin–orbit coupling, which would split Au 5d and Sn 5p."], "structure": {"cell": {"a": 3.824, "b": 14.033, "c": 10.025}, "sites": [["Au", "4c", 0, 0.3421, 0.25], ["Sc", "4a", 0, 0, 0], ["Sn", "4c", 0, 0.6839, 0.25], ["S", "4c", 0, 0.0511, 0.25], ["S", "8f", 0, 0.3751, 0.0216]], "relaxed_in": "r²SCAN", "starting_structure": "a calculated one from the Open Quantum Materials Database"}, "values": {"filled_shells": {"Au 5d": {"electrons_per_atom": 9.5, "centre_eV": -4.27, "lower_mark_eV": -5.6, "upper_mark_eV": -2.2}, "Sc 3d": {"electrons_per_atom": 1.6, "centre_eV": null, "lower_mark_eV": null, "upper_mark_eV": -1.4}, "Sn 5s": {"electrons_per_atom": 1.8, "centre_eV": -6.06, "lower_mark_eV": -9.6, "upper_mark_eV": -0.8}, "Sn 5p": {"electrons_per_atom": 1.8, "centre_eV": null, "lower_mark_eV": null, "upper_mark_eV": -1.9}, "S 3p": {"electrons_per_atom": 4.7, "centre_eV": -3.29, "lower_mark_eV": -5.9, "upper_mark_eV": -1.5}}, "shares_within_0.3_eV_of_the_valence_band_top_percent": {"S 3p": 42, "Sn 5s": 19, "Au 5d": 18, "Sn 5p": 8, "Sc 3d": 6, "the rest": 7}, "shares_within_0.3_eV_of_the_conduction_band_bottom_percent": {"Sc 3d": 33, "Sn 5p": 30, "S 3p": 15, "Au 5d": 6, "Sn 5s": 1, "the rest": 15}, "shares_of_the_highest_filled_state_percent": {"S 3p": 41, "Au 5d": 20, "Sn 5s": 18, "Sn 5p": 13, "the rest": 8}, "shares_of_the_lowest_empty_state_percent": {"Sc 3d": 35, "Sn 5p": 29, "S 3p": 14, "Au 5d": 5, "the rest": 17}}, "ground_state": {"method": "r²SCAN", "program": "our DFT code", "energy_above_hull_meV_per_atom": 39, "magnetic_order": "none"}, "notes_on_the_results": {"notes": ["Part of Sc 3d lies far down, among the s bands, which pull its lower mark down to −10.2 eV, and can pull its centre too, which comes out at −3.51 eV, so neither is given as a value.", "Part of Sn 5p lies far down, among the s bands, which pull its lower mark down to −12.5 eV, and can pull its centre too, which comes out at −4.93 eV, so neither is given as a value.", "The remaining notes are on the crystal's structure and ground state.", "The crystal's relaxation began in space group Pnma with 24 atoms in the primitive cell, and ended within 0.03 Å of the higher symmetry of space group Cmcm.", "At its size, the gap in r²SCAN is typically 20 to 40% too narrow, by our tests, and can be under half the real one."]}, "run_times": {"this_property": ["Our DFT code, r²SCAN single point with density of states (12 atoms, 192 k-points, 1,350-point k-mesh for the density of states): 61 s on 16 vCPUs (Intel Xeon)."]}}